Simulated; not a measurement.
{"formula": "K2P2S6", "space_group": "Immm", "property": "infrared spectrum", "method": {"name": "r²SCAN+rVV10, from the harmonic vibrations at Γ and the Born charges, with the response to a field in r²SCAN", "program": "dft", "known_error": "In our tests of r²SCAN on 200 measured infrared and Raman lines of 41 crystals, half of the frequencies were within 1.6% and nine in ten within 7%, soft ones worst, but no intensity was compared with a measurement."}, "notes": ["By symmetry, the optical modes are 5Ag + 3B1g + 3B2g + 4B3g, seen in Raman spectra alone; 4B1u + 3B2u + 4B3u, seen in infrared spectra alone; and Au, seen in neither.", "Only a few kinds of bond are examined in naming a mode's motion, so it may also stretch others.", "The lines are at their harmonic, transverse frequencies. Stability away from Γ wasn't calculated. Intensities are areas, averaged over directions and for a mole of the formula as it's written. A relative one has the largest as 100, and is null where symmetry forbids the line. Brackets give the direction of the field that is absorbed. Only the main shares of the kinetic energy are given.", "The remaining notes are on the crystal's structure and ground state.", "The gap in r²SCAN+rVV10 is typically 20 to 30% too narrow, by our tests."], "caution": "Some of these results are doubtful; see the notes after them.", "structure": {"cell": {"a": 6.828, "b": 8.12, "c": 9.082}, "sites": [["K", "4g", 0, 0.2581, 0], ["P", "4i", 0, 0, 0.3383], ["S", "4h", 0, 0.1926, 0.5], ["S", "8m", 0.2478, 0, 0.2267]], "relaxed_in": "r²SCAN+rVV10", "starting_structure": "a calculated one from the Materials Project"}, "values": {"infrared_active_lines": 11, "strongest_line_cm-1": 542, "its_intensity_km_per_mol": 1166, "total_intensity_km_per_mol": 2952, "highest_polar_longitudinal_frequency_cm-1": 698, "lines": [{"frequency_cm-1": 24, "symmetry": "B2g", "relative_intensity": null, "raman_active": true, "kinetic_energy": "S 89%", "motion": "turns P₂S₆ groups"}, {"frequency_cm-1": 39, "symmetry": "B3u (∥ a)", "relative_intensity": 1, "raman_active": false, "kinetic_energy": "S 100%", "motion": "bends P₂S₆ groups"}, {"frequency_cm-1": 64, "symmetry": "B3g", "relative_intensity": null, "raman_active": true, "kinetic_energy": "K 49%, S 43%"}, {"frequency_cm-1": 73, "symmetry": "B1g", "relative_intensity": null, "raman_active": true, "kinetic_energy": "S 51%, K 49%"}, {"frequency_cm-1": 87, "symmetry": "B2u (∥ b)", "relative_intensity": 7, "raman_active": false, "kinetic_energy": "K 76%, S 17%"}, {"frequency_cm-1": 89, "symmetry": "B1g", "relative_intensity": null, "raman_active": true, "kinetic_energy": "S 54%, K 46%"}, {"frequency_cm-1": 98, "symmetry": "B1u (∥ c)", "relative_intensity": 8, "raman_active": false, "kinetic_energy": "K 76%, S 17%"}, {"frequency_cm-1": 99, "symmetry": "B3g", "relative_intensity": null, "raman_active": true, "kinetic_energy": "K 51%, S 42%"}, {"frequency_cm-1": 103, "symmetry": "B3u (∥ a)", "relative_intensity": 8, "raman_active": false, "kinetic_energy": "K 76%, S 17%"}, {"frequency_cm-1": 108, "symmetry": "Au", "relative_intensity": null, "raman_active": false, "kinetic_energy": "S 100%", "motion": "bends P₂S₆ groups"}, {"frequency_cm-1": 108, "symmetry": "Ag", "relative_intensity": null, "raman_active": true, "kinetic_energy": "K 97%"}, {"frequency_cm-1": 167, "symmetry": "Ag", "relative_intensity": null, "raman_active": true, "kinetic_energy": "S 89%", "motion": "bends P₂S₆ groups"}, {"frequency_cm-1": 180, "symmetry": "B1g", "relative_intensity": null, "raman_active": true, "kinetic_energy": "S 95%", "motion": "bends P₂S₆ groups"}, {"frequency_cm-1": 195, "symmetry": "B2u (∥ b)", "relative_intensity": 1, "raman_active": false, "kinetic_energy": "S 89%", "motion": "bends P₂S₆ groups"}, {"frequency_cm-1": 195, "symmetry": "B2g", "relative_intensity": null, "raman_active": true, "kinetic_energy": "S 75%, P 25%", "motion": "bends P₂S₆ groups"}, {"frequency_cm-1": 232, "symmetry": "B1u (∥ c)", "relative_intensity": 3, "raman_active": false, "kinetic_energy": "S 90%", "motion": "bends P₂S₆ groups"}, {"frequency_cm-1": 252, "symmetry": "B3g", "relative_intensity": null, "raman_active": true, "kinetic_energy": "S 68%, P 32%", "motion": "bends P₂S₆ groups"}, {"frequency_cm-1": 255, "symmetry": "B3u (∥ a)", "relative_intensity": 0, "raman_active": false, "kinetic_energy": "S 88%", "motion": "bends P₂S₆ groups"}, {"frequency_cm-1": 310, "symmetry": "Ag", "relative_intensity": null, "raman_active": true, "kinetic_energy": "S 73%, P 27%", "motion": "bends P₂S₆ groups"}, {"frequency_cm-1": 342, "symmetry": "B3g", "relative_intensity": null, "raman_active": true, "kinetic_energy": "P 53%, S 47%", "motion": "stretches P–S antisymmetrically"}, {"frequency_cm-1": 392, "symmetry": "B1u (∥ c)", "relative_intensity": 27, "raman_active": false, "kinetic_energy": "S 80%, P 20%", "motion": "stretches P–S"}, {"frequency_cm-1": 417, "symmetry": "Ag", "relative_intensity": null, "raman_active": true, "kinetic_energy": "S 96%", "motion": "stretches P–S symmetrically"}, {"frequency_cm-1": 530, "symmetry": "B2u (∥ b)", "relative_intensity": 7, "raman_active": false, "kinetic_energy": "P 64%, S 36%", "motion": "stretches P–S"}, {"frequency_cm-1": 542, "symmetry": "B1u (∥ c)", "relative_intensity": 100, "raman_active": false, "kinetic_energy": "S 54%, P 46%", "motion": "stretches P–S"}, {"frequency_cm-1": 607, "symmetry": "Ag", "relative_intensity": null, "raman_active": true, "kinetic_energy": "P 61%, S 39%", "motion": "stretches P–S symmetrically"}, {"frequency_cm-1": 661, "symmetry": "B3u (∥ a)", "relative_intensity": 90, "raman_active": false, "kinetic_energy": "P 63%, S 37%", "motion": "stretches P–S antisymmetrically"}, {"frequency_cm-1": 667, "symmetry": "B2g", "relative_intensity": null, "raman_active": true, "kinetic_energy": "P 64%, S 36%", "motion": "stretches P–S antisymmetrically"}]}, "ground_state": {"method": "r²SCAN+rVV10", "program": "dft", "energy_above_hull_meV_per_atom": 0, "magnetic_order": "none"}, "notes_on_the_results": {"notes": ["The second strongest line, at 661 cm⁻¹, is 90% as strong as the strongest, so a small error could make them change places.", "The Born charges, as means over directions and each element's atoms, are 1.20 for K, 2.55 for P and −1.25 for S. A line's dipole needn't follow from the mean Born charges, since their principal values run from 0.78 to 3.83 for P and from −2.45 to −0.38 for S."]}, "run_times": {"this_property": ["r²SCAN+rVV10 finite-difference Γ-point phonons with their ground state (10 atoms, 72 k-points): 35 s on 16 vCPUs (AMD EPYC).", "r²SCAN DFPT permittivity and Born charges with their ground state (10 atoms, 72 k-points, further k-points of its own for the field's response): 21 s on 16 vCPUs (AMD EPYC).", "Together these used 15 vCPU-minutes."]}}